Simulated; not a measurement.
{"formula": "CuSn(SO4)2", "space_group": "P-1", "property": "altermagnetism and spin splitting", "method": {"name": "r²SCAN+U (U = 3 eV on Cu)", "program": "dft", "known_error": "Its classing of a given order agreed with a second analysis for all 137 antiferromagnets in our tests, so it is as sure as the calculated order and structure."}, "notes": ["In the calculated order, spins are opposed in all of the Cu–Cu pairs at 4.70 Å and in none at 4.79 Å. The real crystal's pattern can be another.", "The values leave out spin–orbit coupling.", "The remaining notes are on the crystal's structure and ground state.", "In our tests on ten oxides and oxychlorides of divalent Cu, the gap in r²SCAN with a U missed measured ones by 0.4 eV on average, and was from 1.0 too narrow to 0.4 too wide.", "r²SCAN+U can choose the wrong magnetic order, or give one to a crystal that really has none.", "With a U, an order of the d orbitals can distort a crystal far more than it really does."], "values": {"is_altermagnet": false, "largest_spin_moment_within_a_sphere_μB": 0.78}, "structure": {"cell": {"a": 4.696, "b": 4.789, "c": 7.601, "alpha": 75.73, "beta": 72.37, "gamma": 61.59}, "sites": [["Cu", "1a", 0, 0, 0], ["Sn", "1h", 0.5, 0.5, 0.5], ["S", "2i", 0.2736, 0.2411, 0.2388], ["O", "2i", 0.0019, 0.2545, 0.1705], ["O", "2i", 0.1933, 0.1714, 0.4456], ["O", "2i", 0.291, 0.5495, 0.1916], ["O", "2i", 0.4044, 0.0243, 0.8317]], "relaxed_in": "r²SCAN+U (U = 3 eV on Cu)", "starting_structure": "a calculated one from the Alexandria database"}, "ground_state": {"method": "r²SCAN+U", "program": "dft", "energy_above_hull_meV_per_atom": 81, "magnetic_order": "antiferromagnetic"}, "notes_on_the_results": {"notes": ["It isn't an altermagnet, since a translation takes one spin's atoms to the other's, which makes the two spins' bands the same at every k-point. None of the orders that were searched is one.", "The remaining notes are on the crystal's structure and ground state.", "The crystal's relaxation began in space group R-3 with 12 atoms in the primitive cell, and didn't keep that symmetry."]}}